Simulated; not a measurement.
{"fragment": "CH3C(CH2)NC(CH2)NC(CH3)CH3", "formula": "C8H13N2", "face": "η₂-CuAl(001)", "about": "Part of a network of reactions for the thermal atomic layer deposition of CuAl on itself. The slab was cut from the crystal at rev-vdW-DF2's lattice (a = 12.064, b = 4.085, c = 6.914 Å), and is 11.3 Å thick, with its lowest 70% of atoms held and Al and Cu outermost. That cell is monoclinic, with β = 124.9°. In rev-vdW-DF2 it had the lowest surface energy of 43 endings of 6 low-index faces that aren't polar, each in its smallest cell, at chemical potentials midway between those of the film's equilibria with its two neighbouring solids. In rev-vdW-DF2's tests of this slab with Cl, CO and an adatom, a finer k-mesh than the energies' moved an energy of adsorption by up to 0.02 eV (1.6%), a wider cell (where the site was the same) by 0.01 eV (1.1%), and more held layers by 0.05 eV (3.6%), where the percentages are of those energies' mean size. The film is taken to be this form of the crystal, though it may grow in another, or be amorphous.", "method": "Plane-wave PAW DFT. rev-vdW-DF2 made the structures and vibrations, from starts that learned potentials proposed, and r²SCAN+rVV10, optB88-vdW and RPBE are single points on those structures. optB88-vdW is close kin to rev-vdW-DF2, so their agreement shows little, and RPBE has no dispersion, so it binds large fragments too weakly. A star marks what is adsorbed. Each fragment is alone in its cell on a clean face, where a film that grows is crowded and rough. Energies are electronic, with no zero-point energy unless they say so. The slab is Al72Cu66, with its lowest 96 atoms held, in a cell of 1.48 nm² by 30 Å, with a dipole correction. Its k-mesh is 2×2 shifted for structures and 3×3 shifted for energies, which are extrapolated from a Gaussian smearing of 0.2 eV. Each energy had a search for lower electronic states. rev-vdW-DF2's also tested for a magnet, and the other methods have spin only where it found one. Free molecules and solids were relaxed in rev-vdW-DF2 too, in cells and meshes of their own, and each method has one cutoff for them and the slab. Atoms count as bonded within 1.22 times the sum of their covalent radii plus 0.1 Å, and hollows of different stacking aren't told apart. Wavenumbers are with the slab held still, so by the reduced mass the stretch of a bond to one of its atoms is too low, by up to about half where that atom is much the lighter.", "search": "The learned potential PET-MAD relaxed 112 starts, which were made by docking it at random sites. It then tried 96 changes to the lowest. Another learned potential relaxed 144 more starts. DFT relaxed 4 of the proposed structures.", "known_errors": ["Against 9 binding energies of H, O and small molecules on Ru, Rh and Ir, derived from measurements, the mean absolute error was 0.33 eV (29% of the mean size) in rev-vdW-DF2, 0.49 (43%) in r²SCAN+rVV10, 0.33 (29%) in optB88-vdW and 0.29 (25%) in RPBE. In rev-vdW-DF2, all of them were too strong. RPBE's error is mostly that of NH₃ and two alkanes, which it binds too weakly or not at all. In rev-vdW-DF2, 7 differences between them of over 0.2 eV (0.61 on average) were 25% off, and 100% had the right sign. So rev-vdW-DF2 missed our pass mark (0.2 eV and 25%, with differences under 50% off and 85% right in sign). Trends between faces are barely tested. No measured case had a halogen, a precursor or a large ligand, or was on Mo or a compound.", "A random 75 early fragments were searched again, about three times as hard and from another seed. In rev-vdW-DF2 that found a state over 0.1 eV lower (3% of a mean formation energy) in 6 of them, by at most 0.8 eV. The larger ones among them had had about 50 to 65 starts on PET-MAD, where later ones have 112."], "first_starts_that_became_something_else_on_PET-MAD": {"cyclo[C(CH3)CH2CH2C(NC(CH3)2)N]*": 2}, "formation_energy_eV": {"reaction": "8 CH4(g) + 2 NH3(g) → CH3C(CH2)NC(CH2)NC(CH3)CH3* + 12.5 H2(g)", "rev-vdW-DF2": 6.54, "r²SCAN+rVV10": 7.67, "optB88-vdW": 6.23, "RPBE": 9.87, "range": "3.64 eV, 48% of their mean size (1.44 eV without RPBE)", "signs": "agree"}, "in_rev-vdW-DF2": {"bonded": "C to 1 Al (×2); N to 1 Al (×2); C to 1 Cu", "bonds_to_the_slab_Å": {"C1–Al(s)": [2.1], "N9–Al(s)": [1.97], "C11–Cu(s)": [2.2], "N14–Al(s)": [2.09], "C15–Al(s)": [2.11]}, "own_bonds_Å": {"C1–C4": 1.44, "C4–C5": 1.5, "C4–N9": 1.32, "N9–C10": 1.43, "C10–C11": 1.43, "C10–N14": 1.33, "N14–C15": 1.48, "C15–C16": 1.53, "C15–C20": 1.55}, "bader_charge_e": -2.18, "bader_charges_e": {"C1": -0.52, "C4": 0.56, "C5": 0.01, "N9": -1.41, "C10": 0.79, "C11": -0.18, "N14": -1.31, "C15": -0.23, "C16": 0.01, "C20": 0.02}, "work_function_eV": {"clean": 4.1, "with_it": 3.66}, "d_band_centre_of_the_bonded_atoms_when_clean_eV": -3.42, "largest_move_of_a_slab_atom_Å": 0.55, "poses_and_their_eV_above_it_on_the_structures_mesh": [["C to 1 Al (×2); N to 1 Al (×2); C to 1 Cu", 0.0], ["C to 1 Al (×3); N to 1 Al", 0.19], ["C to 1 Al; N to 1 Al (×2)", 0.42], ["C to 1 Al (×2); N to 1 Al (×2)", 0.73]], "structure_Å": "C1 0.00 0.00 2.11; H2 0.75 -0.34 2.83; H3 -0.68 -0.81 1.82; C4 -0.69 1.20 2.49; C5 -0.10 2.04 3.59; H6 0.38 1.41 4.34; H7 -0.84 2.70 4.06; H8 0.68 2.70 3.14; N9 -1.75 1.60 1.81; C10 -2.53 2.76 2.15; C11 -3.91 2.43 2.26; H12 -4.60 3.14 2.71; H13 -4.10 1.40 2.56; N14 -1.94 3.94 2.00; C15 -2.74 5.18 2.14; C16 -1.76 6.29 2.54; H17 -2.20 7.29 2.39; H18 -0.81 6.25 1.98; H19 -1.51 6.20 3.61; C20 -3.82 5.22 3.26; H21 -3.48 4.68 4.16; H22 -3.96 6.28 3.54; H23 -4.81 4.86 2.98; Al(s) 0.93 0.24 0.24; Al(s) -2.47 1.12 0.04; Cu(s) -4.52 2.65 0.16; Al(s) -0.63 4.02 0.37; Al(s) -3.67 5.19 0.25"}, "run_times": ["a search for a fragment's poses with the learned potential PET-MAD (161 atoms): 2,145 s on 16 vCPUs (AMD EPYC).", "relaxations with a learned potential, and not DFT (161 atoms): 33 s on one shared H100.", "rev-vdW-DF2 relaxation of a slab, 5 runs (138 to 161 atoms): 83 to 699 s each on 16 vCPUs (AMD EPYC, Intel Xeon).", "rev-vdW-DF2 single point on a slab, with a search for lower electronic states, 2 runs (138 atoms): 58 to 892 s each on 16 vCPUs (AMD EPYC, Intel Xeon).", "r²SCAN+rVV10 single point on a slab, with a search for lower electronic states, 2 runs (138 to 161 atoms): 311 to 690 s each on 16 vCPUs (AMD EPYC, Intel Xeon).", "optB88-vdW single point on a slab, with a search for lower electronic states, 2 runs (138 to 161 atoms): 169 to 238 s each on 16 vCPUs (Intel Xeon).", "RPBE single point on a slab, with a search for lower electronic states, 2 runs (138 to 161 atoms): 80 to 166 s each on 16 vCPUs (AMD EPYC, Intel Xeon).", "a run of the DFT code that needed more memory (161 atoms): 2,027 s on 16 vCPUs (Intel Xeon).", "rev-vdW-DF2 single point on a slab, with a search for lower electronic states (161 atoms): 1,246 s on 32 vCPUs (Intel Xeon).", "rev-vdW-DF2 force constants of an adsorbate by finite differences in the DFT code, 4 runs (161 atoms): 1,699 to 3,890 s each on 16 vCPUs (AMD EPYC, Intel Xeon)."]}